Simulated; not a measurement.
{"guest": "B", "face": "ε-TaN(10-11)", "about": "B in place of N, from the face inwards. That bears on whether it gathers at the face of a growing film of TaN, or is buried in it. The face was cut from the crystal with a = 5.21, c = 2.91 Å, with N outermost.", "method": "Plane-wave PAW DFT in VASP 6.6.1, with its usual datasets at 450 eV. rev-vdW-DF2 made the structures, from the proposals of the learned potential PET-MAD. RPBE, BEEF-vdW and r²SCAN+rVV10 are single points on those, with all lengths scaled to each one's own lattice. The face is an ideal one, in a small cell with no other defect, and energies are electronic unless they say otherwise. The slab is Ta45N45, 11.6 Å thick with its lowest 33 atoms held, in a cell of 0.84 nm² by 25.2 Å. Its k-mesh is 2×2 shifted for structures and 4×4 shifted for energies, which are extrapolated from a Gaussian smearing of 0.2 eV, and have a dipole correction. The slab's runs have no spin, and each state was tested for a magnet from one start in rev-vdW-DF2. Against rev-vdW-DF2's, lengths are +0.8% in RPBE, +0.4% in BEEF-vdW, -0.2% in r²SCAN+rVV10. The guest is counted from BH3 less 3/2 H2, in the gas, and the atom that it replaces from NH3 less 3/2 H2, in the gas, which needn't be in equilibrium with this compound.", "search": "One N atom was replaced in each of 4 of its planes. At each site, PET-MAD relaxed 32 starts up to 1.5 Å off the site, and DFT the lowest one or two that stayed within 2.4 Å of it and left the other atoms on theirs. Any structure in which whole planes of the film had slid was set aside, even if lower, since these values are for the unfaulted film. The guest may be lower between the atoms, on top of the face, or where a neighbour has filled the site, none of which is sought here, and nor is any barrier.", "known_errors": ["Our check against measurements, mostly quoted ones, had only lone atoms in pure metals, with no halogen and only two on a lattice site. It added the interstitials' zero-point energies. For the deepest H's energy against the enthalpy of solution in the bulk, in 14 cases (H), rev-vdW-DF2 was off by a mean 0.11 eV (24% of their mean size), and by 21% in the changes between them, which met our mark. The first figure is 42% in RPBE, 52% in BEEF-vdW and 23% in r²SCAN+rVV10. For the face's state against the deepest, beside the enthalpy of segregation, in 15 cases (C, S, Si and H), rev-vdW-DF2 was off by a mean 0.29 eV (23% of their mean size), and by 56% in the changes between them, which missed our mark. The first figure is 25% in RPBE, 25% in BEEF-vdW and 30% in r²SCAN+rVV10. Those on a lattice site were off by 0.70 eV (50%) and 0.75 eV (79%), against measurements that we had marked beforehand as weak.", "In random samples, the differences between a case's states and tops moved by a mean 0.01 eV (1% of their mean size) and at most 0.10 eV, in 174 cases, with two more k-points each way in rev-vdW-DF2. Lone atoms' formation energies then moved by a mean 0.01 eV (1% of their mean size) and at most 0.14 eV, in 171 cases. The Bader charges' grid wasn't tested.", "Our DFT code, a second code with its own datasets, differed on the energies between states and tops by a mean 0.02 eV (1% of their mean size) and at most 0.14 eV, in 122 cases, and in r²SCAN+rVV10 by a mean 0.02 eV (1% of their mean size) and at most 0.15 eV, in 122 cases. It didn't repeat the formation energies.", "On lattice sites, a larger slab moved those differences in rev-vdW-DF2 by a mean 0.11 eV (13% of their mean size) and at most 0.53 eV, in 18 cases, and the formation energies by a mean 0.09 eV (5% of their mean size) and at most 0.59 eV, in 20 cases.", "Between the atoms, a larger slab moved those differences in rev-vdW-DF2 by a mean 0.08 eV (4% of their mean size) and at most 0.37 eV, in 9 cases, and the formation energies by a mean 0.05 eV (4% of their mean size) and at most 0.20 eV, in 9 cases.", "With three times the starts, on the same potential, 1 of 119 states and 1 of 15 tops were new or over 0.05 eV lower."], "sites": [{"site_under_the_outermost_atoms_Å": 0.0, "the_guest_lies": "in the site", "formation_energy_eV": {"rev-vdW-DF2": 1.76, "RPBE": 1.52, "BEEF-vdW": 1.76, "r²SCAN+rVV10": 1.82, "range": "0.30 eV, 17% of their mean size", "signs": "agree"}, "energy_over_that_at_4.8_Å_eV": {"rev-vdW-DF2": 0.76, "RPBE": 0.97, "BEEF-vdW": 0.94, "r²SCAN+rVV10": 0.77, "range": "0.21 eV, 24% of their mean size", "signs": "agree"}, "in_rev-vdW-DF2": {"move_off_the_site_Å": 0.34, "height_over_the_clean_face's_outermost_atoms_Å": 0.34, "nearest_neighbours_Å": {"Ta": [2.12, 2.18, 2.29]}, "bader_charge_e": -1.07, "largest_move_of_a_film_atom_Å": 0.08, "it_and_its_neighbours_Å": "B 0.00 0.00 0.34; Ta -0.24 -1.91 -0.55; Ta 1.67 0.66 -0.90; Ta -1.58 0.62 -1.21"}}, {"site_under_the_outermost_atoms_Å": 0.8, "the_guest_lies": "in the site", "formation_energy_eV": {"rev-vdW-DF2": 0.81, "RPBE": 0.45, "BEEF-vdW": 0.74, "r²SCAN+rVV10": 0.81, "range": "0.36 eV, 51% of their mean size", "signs": "agree"}, "energy_over_that_at_4.8_Å_eV": {"rev-vdW-DF2": -0.2, "RPBE": -0.1, "BEEF-vdW": -0.08, "r²SCAN+rVV10": -0.24, "range": "0.16 eV, 103% of their mean size", "signs": "agree"}, "in_rev-vdW-DF2": {"move_off_the_site_Å": 0.36, "height_over_the_clean_face's_outermost_atoms_Å": -0.53, "nearest_neighbours_Å": {"Ta": [2.17, 2.21, 2.28, 2.39]}, "bader_charge_e": -1.23, "largest_move_of_a_film_atom_Å": 0.18, "it_and_its_neighbours_Å": "B 0.00 0.00 -0.53; Ta 1.57 1.50 -0.58; Ta -1.93 1.03 -0.86; Ta -0.93 -1.97 -1.21; Ta 0.56 0.09 -2.85"}}, {"site_under_the_outermost_atoms_Å": 2.4, "the_guest_lies": "in the site", "formation_energy_eV": {"rev-vdW-DF2": 0.61, "RPBE": 0.18, "BEEF-vdW": 0.43, "r²SCAN+rVV10": 0.67, "range": "0.49 eV, 104% of their mean size", "signs": "agree"}, "energy_over_that_at_4.8_Å_eV": {"rev-vdW-DF2": -0.39, "RPBE": -0.37, "BEEF-vdW": -0.39, "r²SCAN+rVV10": -0.38, "range": "0.02 eV, 5% of their mean size", "signs": "agree"}, "in_rev-vdW-DF2": {"move_off_the_site_Å": 0.12, "height_over_the_clean_face's_outermost_atoms_Å": -2.27, "nearest_neighbours_Å": {"Ta": [2.06, 2.17, 2.19, 2.19, 2.22]}, "bader_charge_e": -1.22, "largest_move_of_a_film_atom_Å": 0.12, "it_and_its_neighbours_Å": "B 0.00 0.00 -2.27; Ta 0.81 -0.72 -0.52; Ta -1.56 0.48 -3.71; Ta 1.80 0.68 -3.30; Ta -0.10 -2.10 -2.87; Ta -0.61 1.84 -1.19"}}, {"site_under_the_outermost_atoms_Å": 4.8, "the_guest_lies": "in the site", "formation_energy_eV": {"rev-vdW-DF2": 1.0, "RPBE": 0.55, "BEEF-vdW": 0.82, "r²SCAN+rVV10": 1.05, "range": "0.50 eV, 58% of their mean size", "signs": "agree"}, "in_rev-vdW-DF2": {"move_off_the_site_Å": 0.05, "height_over_the_clean_face's_outermost_atoms_Å": -4.76, "nearest_neighbours_Å": {"Ta": [2.13, 2.18, 2.18, 2.18, 2.18]}, "bader_charge_e": -1.29, "largest_move_of_a_film_atom_Å": 0.07, "it_and_its_neighbours_Å": "B 0.00 0.00 -4.76; Ta 1.75 0.67 -5.78; Ta -0.15 -2.10 -5.32; Ta -0.71 1.76 -3.70; Ta -1.60 0.46 -6.16; Ta 0.75 -0.80 -2.87"}}], "run_times": ["rev-vdW-DF2 single points on a crystal at several volumes in VASP (6 atoms): 472 s on 16 vCPUs (AMD EPYC).", "RPBE single points on a crystal at several volumes in VASP (6 atoms): 100 s on 16 vCPUs (AMD EPYC).", "BEEF-vdW single points on a crystal at several volumes in VASP (6 atoms): 478 s on 16 vCPUs (AMD EPYC).", "r²SCAN+rVV10 single points on a crystal at several volumes in VASP (6 atoms): 345 s on 16 vCPUs (Intel Xeon).", "a search with the learned potential PET-MAD, 5 runs (90 atoms): 55 to 114 s each on 16 vCPUs (AMD EPYC, Intel Xeon).", "rev-vdW-DF2 relaxation of a slab in VASP, with the learned potential PET-MAD choosing the steps, 7 runs (90 atoms): 694 to 1,064 s each on 16 vCPUs (AMD EPYC, Intel Xeon).", "rev-vdW-DF2 single point on a slab in VASP, with Bader's charges by critic2, 6 runs (90 atoms): 796 to 1,470 s each on 16 vCPUs (AMD EPYC, Intel Xeon).", "RPBE, BEEF-vdW and r²SCAN+rVV10 single points on a slab in VASP, 5 runs (90 atoms): 3,408 to 5,812 s each on 16 vCPUs (AMD EPYC, Intel Xeon).", "rev-vdW-DF2 test for spin in VASP, 5 runs (90 atoms): 1,045 to 1,750 s each on 16 vCPUs (AMD EPYC, Intel Xeon).", "rev-vdW-DF2 relaxation of a molecule, and its single points in four functionals, in VASP, 3 runs (2 to 4 atoms): 132 to 462 s each on 16 vCPUs (AMD EPYC, Intel Xeon)."]}